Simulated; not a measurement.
{"material": "amorphous Be₀.₉Ti₀.₁O₁.₁ on monolayer WSe₂", "family": "amorphous insulators on monolayer channels", "design": {"channel": "WSe2", "host": "Be", "guest": "Ti", "share": 0.1, "nitrogen": 0}, "what": "one periodic stack of amorphous Be₀.₉Ti₀.₁O₁.₁ and monolayer WSe₂, with two interfaces", "formula": "Be72Ti8W12H8O92Se24", "method": "A stack is periodic, with one perfect trigonal prismatic sheet of 12 formula units between the two faces of a film of the insulator. The film was melted and quenched alone by the learned potential PET-MAD, with every mass set to 25 u, and four hydrogens on each face, which extra anions balance (two H₂O in an oxide). Restraints kept it within 21 Å, the anions apart, and each hydrogen on an anion near its face. That potential, with D3's dispersion, laid the sheet on the film and set the stack's height. Then r²SCAN+rVV10 relaxed its atoms for up to about eight steps at Γ, and r²SCAN at one other k-point lined up the sheet and the film's middle by the potentials at their atoms. The insulator's edges are medians over 6 cells of the glass alone, which PET-MAD quenched and r²SCAN relaxed. They are from PBE0 with 1/ε∞ of exact exchange, in one snapshot of PET-MAD's zero-point and 300 K vibrations. The sheet is cut from the 2H crystal, as r²SCAN+rVV10 relaxes that. Its edges are the free sheet's in HSE06, each moved as spin–orbit coupling moves r²SCAN's. The code is our DFT code, but for the crystal, the spin–orbit shifts and the glass's ε∞, which are VASP's.", "check_against_measurements": {"summary": "This method failed its check, against 20 barriers for holes by photoemission on MoS₂ and WS₂ of one or more layers. A change of insulator was 1.31 eV off (root mean square), where 0.5 was allowed and predicting no change gives 1.28. The values were 1.0 eV off, and the worst, one each of TiO₂ and ZnO, 2.5 eV. Three changes of channel on silica were 0.95 eV off, against 0.57. Six conduction edges by internal photoemission were from 0.4 eV too low to 1.4 eV too high. These figures are from before hydrogen was tethered to the anions in the melt. The channel's gap, which the barrier for electrons subtracts, is unchecked, as are the density, the permittivity and the bonds.", "properties": {}}, "caveats": ["The barriers rest on the dipoles of the film's faces, which the potential and the assumed amount of hydrogen set, and the standard errors leave that out. The potential feels no long-range field, and nothing keeps a film unpolarised. So a stack's barriers are for the film's middle, between faces whose own can differ by 2 eV. An insulator that is grown on a sheet may meet it quite differently, and its screening of the sheet's gap isn't included.", "A stack has a gap if r²SCAN gives it over 0.3 eV at its one k-point. The others are averaged in, and the mean is unsound if they are the majority.", "By our own rule, a cell is partly crystallised if its cations' strongest Bragg peak is over half a perfect crystal's. Glassy ones have 0.15 to 0.4 of it, and some lie between.", "The hybrid's gaps of these glasses can miss those of real films by about 2 eV either way. Silica's is 9.9 eV against a measured 8.9 (Afanas'ev and Stesmans, 2000).", "The quick quench leaves defects in some films, such as molecules of water, or silicon with under four anions."], "this_stack": {"electron_barrier_ev": 1.928, "hole_barrier_ev": 2.984, "r2scan_gap_at_one_k_point_ev": 2.093}, "mean_of_all_stacks": {"electron_barrier_ev": 1.904, "hole_barrier_ev": 3.011, "percent_with_a_gap": 100.0}, "partly_crystallised": false, "strongest_bragg_peak_of_the_cations": 0.162, "closest_pair_across_without_hydrogen": {"atoms": "Se–Be", "angstrom": 2.9}, "hydrogens_on_no_anion": 0, "oxygens_with_two_or_more_hydrogens": 0, "quench_ps": 15.0, "structure_from_learned_potential": {"lattice_angstrom": [[11.424, 0.0, 0.0], [-5.712, 9.894, 0.0], [0.0, 0.0, 23.176]], "sites_fractional": [["W", 0.1836, 0.6725, 0.068], ["Se", 0.8506, 0.3411, 0.9971], ["Se", 0.8512, 0.3399, 0.1408], ["W", 0.3517, 0.0066, 0.0674], ["Se", 0.0163, 0.6725, 0.997], ["Se", 0.0189, 0.6734, 0.141], ["W", 0.1848, 0.1749, 0.0676], ["Se", 0.852, 0.8424, 0.0005], ["Se", 0.8521, 0.8413, 0.1414], ["W", 0.3513, 0.5067, 0.0681], ["Se", 0.0169, 0.1736, 0.9964], ["Se", 0.0194, 0.1763, 0.1399], ["W", 0.5174, 0.8396, 0.0686], ["Se", 0.1848, 0.5065, 0.996], ["Se", 0.1847, 0.5072, 0.1399], ["W", 0.5177, 0.3405, 0.0684], ["Se", 0.1833, 0.006, 0.9961], ["Se", 0.1864, 0.0078, 0.1382], ["W", 0.6839, 0.6734, 0.07], ["Se", 0.3521, 0.3408, 0.9957], ["Se", 0.3508, 0.34, 0.14], ["W", 0.8517, 0.0093, 0.0697], ["Se", 0.5196, 0.6738, 0.9969], ["Se", 0.516, 0.6729, 0.141], ["W", 0.6843, 0.174, 0.0687], ["Se", 0.3515, 0.8392, 0.9962], ["Se", 0.3495, 0.8394, 0.1394], ["W", 0.8516, 0.5069, 0.0695], ["Se", 0.5188, 0.1745, 0.9964], ["Se", 0.5162, 0.1726, 0.14], ["W", 0.0184, 0.8394, 0.0693], ["Se", 0.6869, 0.5091, 0.9978], ["Se", 0.6836, 0.5059, 0.1413], ["W", 0.0178, 0.3411, 0.0682], ["Se", 0.6849, 0.0071, 0.9971], ["Se", 0.6834, 0.0069, 0.1404], ["Be", 0.8335, 0.1322, 0.8299], ["O", 0.9349, 0.5053, 0.4523], ["Be", 0.955, 0.8213, 0.6333], ["Be", 0.5638, 0.0004, 0.4713], ["Be", 0.4813, 0.9287, 0.5756], ["Be", 0.1471, 0.9485, 0.4325], ["Ti", 0.8004, 0.6028, 0.8562], ["Be", 0.1936, 0.6536, 0.6959], ["O", 0.2629, 0.001, 0.266], ["O", 0.0893, 0.6165, 0.5489], ["Be", 0.9145, 0.1201, 0.3746], ["O", 0.2269, 0.3796, 0.7484], ["O", 0.5736, 0.4823, 0.5298], ["Be", 0.2749, 0.0573, 0.3306], ["O", 0.8665, 0.2495, 0.5001], ["Be", 0.0848, 0.3177, 0.7912], ["O", 0.002, 0.7496, 0.8574], ["O", 0.5079, 0.9662, 0.2549], ["Be", 0.5993, 0.006, 0.7415], ["Be", 0.8703, 0.6655, 0.2973], ["Be", 0.5193, 0.351, 0.8479], ["O", 0.1879, 0.0857, 0.4604], ["O", 0.611, 0.5072, 0.8612], ["Be", 0.7186, 0.2994, 0.8654], ["O", 0.7224, 0.7935, 0.4291], ["O", 0.0029, 0.967, 0.7817], ["O", 0.5249, 0.8546, 0.7283], ["Be", 0.1107, 0.9277, 0.255], ["Be", 0.7986, 0.2163, 0.4393], ["Be", 0.9795, 0.3021, 0.338], ["Be", 0.5779, 0.2211, 0.4642], ["Be", 0.3523, 0.9556, 0.6383], ["Be", 0.4599, 0.8447, 0.6655], ["O", 0.9378, 0.1766, 0.7748], ["O", 0.3047, 0.8192, 0.6859], ["O", 0.0412, 0.5921, 0.7105], ["O", 0.4047, 0.4639, 0.2868], ["O", 0.4577, 0.7586, 0.6113], ["O", 0.3561, 0.0949, 0.65], ["O", 0.5202, 0.9967, 0.6388], ["O", 0.7851, 0.5043, 0.6848], ["Be", 0.9818, 0.5356, 0.337], ["O", 0.5702, 0.7931, 0.3073], ["Ti", 0.6119, 0.6172, 0.463], ["Be", 0.8519, 0.9094, 0.4535], ["O", 0.9799, 0.7789, 0.6948], ["Be", 0.6967, 0.4785, 0.3214], ["O", 0.5357, 0.5796, 0.3922], ["Be", 0.4711, 0.2228, 0.3594], ["O", 0.564, 0.2747, 0.7324], ["Be", 0.543, 0.5715, 0.5723], ["Ti", 0.7137, 0.7527, 0.3459], ["O", 0.324, 0.8857, 0.5753], ["O", 0.3428, 0.7157, 0.5095], ["O", 0.3978, 0.3131, 0.8085], ["O", 0.055, 0.4561, 0.3413], ["Be", 0.8789, 0.9618, 0.5694], ["O", 0.8681, 0.0896, 0.5706], ["O", 0.4448, 0.6044, 0.7001], ["Be", 0.5065, 0.3313, 0.5542], ["O", 0.0729, 0.6842, 0.3644], ["O", 0.8289, 0.666, 0.7829], ["Be", 0.519, 0.5208, 0.6888], ["Ti", 0.0197, 0.4517, 0.5048], ["Be", 0.3762, 0.6054, 0.6369], ["O", 0.5708, 0.3708, 0.3483], ["O", 0.4443, 0.1673, 0.4336], ["O", 0.4096, 0.3457, 0.6884], ["O", 0.3777, 0.5283, 0.8338], ["Be", 0.7584, 0.1242, 0.5482], ["Be", 0.7028, 0.4947, 0.6296], ["Be", 0.2438, 0.7431, 0.547], ["O", 0.0669, 0.8199, 0.4716], ["Ti", 0.9448, 0.6675, 0.4315], ["O", 0.6066, 0.0009, 0.533], ["O", 0.8273, 0.3518, 0.7558], ["O", 0.9361, 0.0401, 0.4204], ["O", 0.8481, 0.8624, 0.6192], ["O", 0.7887, 0.7708, 0.8821], ["Be", 0.2033, 0.1522, 0.5257], ["Be", 0.042, 0.0823, 0.4688], ["O", 0.848, 0.5177, 0.3128], ["Be", 0.535, 0.1782, 0.7869], ["O", 0.9333, 0.9335, 0.5104], ["Be", 0.2922, 0.5361, 0.7244], ["O", 0.5737, 0.2513, 0.847], ["Be", 0.6629, 0.1122, 0.6501], ["O", 0.3428, 0.2521, 0.5646], ["O", 0.1442, 0.4454, 0.4638], ["Be", 0.2766, 0.1078, 0.6008], ["O", 0.106, 0.2174, 0.506], ["O", 0.3539, 0.3476, 0.4501], ["Be", 0.9046, 0.2987, 0.6219], ["O", 0.0061, 0.7863, 0.2749], ["O", 0.1607, 0.9424, 0.3684], ["O", 0.8084, 0.4973, 0.5723], ["Be", 0.2621, 0.3208, 0.695], ["O", 0.4388, 0.9126, 0.4342], ["Be", 0.7256, 0.7499, 0.6498], ["Be", 0.462, 0.0444, 0.4025], ["O", 0.9835, 0.1738, 0.3143], ["Be", 0.0515, 0.8073, 0.3409], ["O", 0.0439, 0.4291, 0.7976], ["Be", 0.7242, 0.38, 0.7247], ["O", 0.9892, 0.7642, 0.5812], ["O", 0.2773, 0.6483, 0.7616], ["O", 0.7503, 0.2259, 0.6041], ["Be", 0.4719, 0.2463, 0.6675], ["Be", 0.952, 0.0387, 0.2903], ["O", 0.8057, 0.2347, 0.8559], ["O", 0.0259, 0.3587, 0.5792], ["O", 0.2219, 0.5454, 0.6618], ["Be", 0.3731, 0.9633, 0.2862], ["Be", 0.4617, 0.8353, 0.2942], ["Be", 0.3536, 0.756, 0.4451], ["Be", 0.3235, 0.2028, 0.4306], ["O", 0.1484, 0.0228, 0.5673], ["Be", 0.5275, 0.5661, 0.821], ["O", 0.0574, 0.0328, 0.2503], ["O", 0.8919, 0.7405, 0.3717], ["Be", 0.2261, 0.7205, 0.3538], ["O", 0.5791, 0.5186, 0.7517], ["O", 0.496, 0.0288, 0.7774], ["Be", 0.9849, 0.2199, 0.5399], ["Be", 0.8618, 0.2285, 0.7283], ["O", 0.7223, 0.1109, 0.7086], ["O", 0.4365, 0.0728, 0.3396], ["O", 0.6408, 0.1397, 0.4383], ["Be", 0.4831, 0.3603, 0.7502], ["Be", 0.6978, 0.3244, 0.5793], ["Be", 0.449, 0.7091, 0.5465], ["O", 0.2029, 0.8703, 0.7816], ["O", 0.826, 0.9076, 0.3121], ["Be", 0.3035, 0.3558, 0.5947], ["O", 0.3893, 0.5096, 0.5904], ["O", 0.6113, 0.7209, 0.8044], ["Be", 0.1149, 0.3907, 0.6412], ["Be", 0.9114, 0.0284, 0.7847], ["Be", 0.0422, 0.8833, 0.5356], ["Be", 0.9627, 0.6247, 0.569], ["Be", 0.93, 0.6212, 0.6959], ["Be", 0.7122, 0.4812, 0.5161], ["O", 0.7102, 0.6215, 0.2969], ["Be", 0.5681, 0.7452, 0.7356], ["Be", 0.8992, 0.38, 0.8206], ["Be", 0.1766, 0.4992, 0.3896], ["Be", 0.7001, 0.6685, 0.7564], ["O", 0.8284, 0.4585, 0.8605], ["O", 0.7914, 0.9816, 0.8298], ["O", 0.7088, 0.7735, 0.7117], ["Be", 0.3318, 0.6301, 0.8216], ["Ti", 0.0218, 0.8262, 0.7736], ["Ti", 0.3868, 0.4031, 0.3611], ["O", 0.3679, 0.773, 0.8463], ["Be", 0.2192, 0.3553, 0.4511], ["O", 0.6333, 0.5921, 0.6322], ["O", 0.1539, 0.2835, 0.8457], ["O", 0.1863, 0.3009, 0.6388], ["O", 0.7684, 0.5936, 0.4663], ["O", 0.2747, 0.6556, 0.3975], ["O", 0.5831, 0.3345, 0.6174], ["O", 0.9714, 0.3311, 0.682], ["Be", 0.7218, 0.8302, 0.8411], ["O", 0.3195, 0.2083, 0.3564], ["O", 0.2269, 0.3927, 0.3796], ["Ti", 0.3443, 0.8468, 0.7688], ["O", 0.3208, 0.8086, 0.3072], ["Be", 0.9883, 0.4472, 0.7354], ["Be", 0.2983, 0.3744, 0.8136], ["O", 0.8706, 0.2245, 0.385], ["O", 0.568, 0.6924, 0.5247], ["O", 0.6262, 0.3076, 0.5173], ["H", 0.4946, 0.5126, 0.2707], ["H", 0.1327, 0.1231, 0.2466], ["H", 0.6436, 0.8608, 0.2842], ["H", 0.5924, 0.0482, 0.2594], ["H", 0.0756, 0.7364, 0.8688], ["H", 0.4124, 0.819, 0.8811], ["H", 0.1344, 0.1921, 0.8503], ["H", 0.8762, 0.8404, 0.895]]}, "structure_after_r2scan": {"lattice_angstrom": [[11.424, 0.0, 0.0], [-5.712, 9.894, 0.0], [0.0, 0.0, 23.176]], "sites_fractional": [["W", 0.28, 0.7295, 0.0605], ["Se", 0.948, 0.3975, 0.9889], ["Se", 0.9473, 0.3983, 0.1338], ["W", 0.4474, 0.0652, 0.0601], ["Se", 0.1146, 0.7307, 0.9889], ["Se", 0.1149, 0.7304, 0.1334], ["W", 0.2799, 0.2301, 0.0612], ["Se", 0.9497, 0.9005, 0.991], ["Se", 0.946, 0.8952, 0.1325], ["W", 0.4457, 0.5636, 0.0616], ["Se", 0.1129, 0.2305, 0.9897], ["Se", 0.1149, 0.2319, 0.134], ["W", 0.614, 0.8977, 0.0615], ["Se", 0.2795, 0.5624, 0.9888], ["Se", 0.2801, 0.5646, 0.1338], ["W", 0.6139, 0.3979, 0.0604], ["Se", 0.28, 0.0644, 0.9882], ["Se", 0.2825, 0.065, 0.133], ["W", 0.7787, 0.7307, 0.0608], ["Se", 0.4452, 0.3967, 0.9891], ["Se", 0.4477, 0.397, 0.1332], ["W", 0.9475, 0.0655, 0.0624], ["Se", 0.6105, 0.7301, 0.9897], ["Se", 0.613, 0.7305, 0.1338], ["W", 0.7817, 0.2314, 0.0615], ["Se", 0.4481, 0.8975, 0.9888], ["Se", 0.4454, 0.8973, 0.1317], ["W", 0.948, 0.5645, 0.061], ["Se", 0.6168, 0.232, 0.9888], ["Se", 0.6134, 0.2312, 0.1327], ["W", 0.1159, 0.8978, 0.0613], ["Se", 0.7818, 0.5666, 0.989], ["Se", 0.7801, 0.5642, 0.1326], ["W", 0.1138, 0.3977, 0.0616], ["Se", 0.7817, 0.0645, 0.9896], ["Se", 0.78, 0.0643, 0.1343], ["Be", 0.8115, 0.1205, 0.8317], ["O", 0.9173, 0.4935, 0.4535], ["Be", 0.9349, 0.811, 0.6352], ["Be", 0.5524, 0.9964, 0.469], ["Be", 0.4631, 0.9377, 0.574], ["Be", 0.1253, 0.9349, 0.4336], ["Ti", 0.7857, 0.5953, 0.8603], ["Be", 0.1753, 0.6425, 0.6973], ["O", 0.2404, 0.9836, 0.2659], ["O", 0.0725, 0.6084, 0.5512], ["Be", 0.901, 0.1128, 0.3753], ["O", 0.2079, 0.369, 0.7509], ["O", 0.5532, 0.4701, 0.5306], ["Be", 0.2528, 0.0422, 0.3304], ["O", 0.8518, 0.2424, 0.5022], ["Be", 0.0648, 0.3069, 0.7936], ["O", 0.9845, 0.7405, 0.8596], ["O", 0.4909, 0.9532, 0.2577], ["Be", 0.5811, 0.9921, 0.7438], ["Be", 0.8484, 0.6415, 0.2885], ["Be", 0.5027, 0.3443, 0.8487], ["O", 0.1668, 0.0722, 0.4618], ["O", 0.5922, 0.5, 0.8648], ["Be", 0.6967, 0.2873, 0.8688], ["O", 0.699, 0.7823, 0.4296], ["O", 0.9827, 0.9571, 0.7837], ["O", 0.5054, 0.8415, 0.7294], ["Be", 0.0885, 0.9125, 0.2561], ["Be", 0.7887, 0.214, 0.4406], ["Be", 0.9711, 0.2948, 0.3388], ["Be", 0.5609, 0.21, 0.4637], ["Be", 0.3298, 0.9418, 0.6409], ["Be", 0.442, 0.8327, 0.6657], ["O", 0.918, 0.1667, 0.7767], ["O", 0.2858, 0.808, 0.6868], ["O", 0.024, 0.5832, 0.7135], ["O", 0.3851, 0.4515, 0.2907], ["O", 0.4378, 0.7409, 0.6147], ["O", 0.3342, 0.0812, 0.652], ["O", 0.5022, 0.986, 0.6391], ["O", 0.7699, 0.4919, 0.6843], ["Be", 0.9635, 0.5235, 0.3376], ["O", 0.5481, 0.7725, 0.3068], ["Ti", 0.5921, 0.6061, 0.465], ["Be", 0.831, 0.8966, 0.4533], ["O", 0.9595, 0.7681, 0.6966], ["Be", 0.6781, 0.4646, 0.3237], ["O", 0.5176, 0.5628, 0.3941], ["Be", 0.4508, 0.2088, 0.3598], ["O", 0.5445, 0.2604, 0.7326], ["Be", 0.5226, 0.5589, 0.5736], ["Ti", 0.7013, 0.7413, 0.3473], ["O", 0.3049, 0.8807, 0.5759], ["O", 0.3266, 0.7105, 0.5115], ["O", 0.3822, 0.309, 0.8093], ["O", 0.043, 0.4496, 0.3409], ["Be", 0.8575, 0.9492, 0.5701], ["O", 0.8478, 0.0777, 0.5709], ["O", 0.426, 0.589, 0.703], ["Be", 0.4854, 0.3185, 0.555], ["O", 0.0513, 0.6717, 0.3654], ["O", 0.8114, 0.657, 0.7862], ["Be", 0.5025, 0.5079, 0.6891], ["Ti", 0.0044, 0.4434, 0.5075], ["Be", 0.3575, 0.5902, 0.6392], ["O", 0.5536, 0.3562, 0.3514], ["O", 0.4224, 0.149, 0.4352], ["O", 0.388, 0.331, 0.6896], ["O", 0.354, 0.5185, 0.84], ["Be", 0.7407, 0.1166, 0.549], ["Be", 0.6839, 0.4834, 0.6307], ["Be", 0.2263, 0.7363, 0.5484], ["O", 0.0507, 0.8085, 0.4741], ["Ti", 0.926, 0.6555, 0.4341], ["O", 0.5873, 0.9985, 0.5325], ["O", 0.8075, 0.3421, 0.758], ["O", 0.9169, 0.0275, 0.4204], ["O", 0.8276, 0.852, 0.6208], ["O", 0.7718, 0.7639, 0.8838], ["Be", 0.1818, 0.1384, 0.5273], ["Be", 0.0206, 0.0691, 0.47], ["O", 0.8293, 0.5015, 0.3111], ["Be", 0.5164, 0.1663, 0.7877], ["O", 0.9109, 0.9197, 0.5108], ["Be", 0.274, 0.5243, 0.7269], ["O", 0.5546, 0.2425, 0.8471], ["Be", 0.6444, 0.1017, 0.6517], ["O", 0.3215, 0.2372, 0.5661], ["O", 0.1305, 0.4378, 0.4678], ["Be", 0.254, 0.0935, 0.6028], ["O", 0.0863, 0.2056, 0.5069], ["O", 0.335, 0.3329, 0.4514], ["Be", 0.8861, 0.2918, 0.6241], ["O", 0.9825, 0.7711, 0.2757], ["O", 0.1381, 0.9288, 0.3691], ["O", 0.7894, 0.4844, 0.5723], ["Be", 0.2413, 0.3064, 0.6978], ["O", 0.4244, 0.9033, 0.434], ["Be", 0.7054, 0.739, 0.6519], ["Be", 0.428, 0.0246, 0.4025], ["O", 0.9649, 0.1617, 0.3138], ["Be", 0.0237, 0.7918, 0.3427], ["O", 0.0242, 0.4184, 0.8005], ["Be", 0.7047, 0.3707, 0.7264], ["O", 0.9668, 0.751, 0.5831], ["O", 0.259, 0.6376, 0.7637], ["O", 0.7321, 0.216, 0.6057], ["Be", 0.4516, 0.2329, 0.6689], ["Be", 0.9336, 0.0266, 0.2896], ["O", 0.7848, 0.2235, 0.8584], ["O", 0.008, 0.3485, 0.5816], ["O", 0.2029, 0.533, 0.6643], ["Be", 0.3519, 0.9473, 0.2865], ["Be", 0.4435, 0.8208, 0.2955], ["Be", 0.3376, 0.7467, 0.4467], ["Be", 0.3032, 0.1878, 0.432], ["O", 0.1243, 0.0103, 0.5697], ["Be", 0.5057, 0.5639, 0.8354], ["O", 0.0389, 0.0202, 0.249], ["O", 0.8737, 0.7345, 0.3777], ["Be", 0.2049, 0.7057, 0.3546], ["O", 0.5724, 0.5034, 0.7472], ["O", 0.4777, 0.0164, 0.7793], ["Be", 0.9654, 0.2095, 0.5411], ["Be", 0.8412, 0.2182, 0.7305], ["O", 0.7023, 0.0993, 0.7103], ["O", 0.4125, 0.058, 0.3399], ["O", 0.6323, 0.137, 0.4383], ["Be", 0.4667, 0.3507, 0.7508], ["Be", 0.678, 0.3126, 0.5799], ["Be", 0.4331, 0.7049, 0.5492], ["O", 0.1838, 0.8594, 0.7826], ["O", 0.8081, 0.8937, 0.3107], ["Be", 0.283, 0.3405, 0.5978], ["O", 0.3697, 0.4933, 0.593], ["O", 0.5891, 0.7056, 0.8074], ["Be", 0.0961, 0.3785, 0.6438], ["Be", 0.8903, 0.0177, 0.7857], ["Be", 0.0211, 0.8702, 0.5372], ["Be", 0.9429, 0.6123, 0.5711], ["Be", 0.9122, 0.6105, 0.6975], ["Be", 0.6923, 0.4695, 0.517], ["O", 0.6945, 0.6079, 0.2984], ["Be", 0.5469, 0.73, 0.7375], ["Be", 0.8783, 0.3688, 0.8232], ["Be", 0.1607, 0.4884, 0.3911], ["Be", 0.6803, 0.6514, 0.758], ["O", 0.8073, 0.4472, 0.8631], ["O", 0.7666, 0.9694, 0.8293], ["O", 0.6889, 0.7596, 0.7144], ["Be", 0.3069, 0.6192, 0.8253], ["Ti", 0.0014, 0.8155, 0.7756], ["Ti", 0.3667, 0.3886, 0.3641], ["O", 0.3423, 0.7621, 0.8493], ["Be", 0.1987, 0.3403, 0.4538], ["O", 0.6158, 0.5817, 0.6324], ["O", 0.1348, 0.2703, 0.8472], ["O", 0.165, 0.2865, 0.6416], ["O", 0.7497, 0.5835, 0.4685], ["O", 0.2565, 0.6452, 0.3996], ["O", 0.5629, 0.3222, 0.6181], ["O", 0.9518, 0.3217, 0.6843], ["Be", 0.7026, 0.819, 0.8423], ["O", 0.2994, 0.1943, 0.3575], ["O", 0.2032, 0.3757, 0.3828], ["Ti", 0.3249, 0.8358, 0.7707], ["O", 0.3011, 0.7932, 0.3078], ["Be", 0.9694, 0.4378, 0.7382], ["Be", 0.2802, 0.3655, 0.8158], ["O", 0.8665, 0.2228, 0.388], ["O", 0.5472, 0.6805, 0.5266], ["O", 0.6052, 0.2951, 0.5177], ["H", 0.4653, 0.5227, 0.2726], ["H", 0.1143, 0.1103, 0.2435], ["H", 0.6197, 0.8334, 0.2811], ["H", 0.5761, 0.0352, 0.2607], ["H", 0.0606, 0.7358, 0.8749], ["H", 0.395, 0.8121, 0.8822], ["H", 0.1167, 0.1787, 0.8496], ["H", 0.8564, 0.8327, 0.9001]]}, "definitions": "The barrier for holes is the channel's valence edge less the insulator's, and that for electrons is the insulator's conduction edge less the channel's. By our own rule, the glass's valence edge passes over one filled level for every 20 anions, which in oxides usually puts it 0.2 to 0.7 eV under the highest, and with nitrogen can put it further. Its conduction edge passes over up to as many empty levels that are spread over fewer than ten atoms.", "run_times": ["r²SCAN and HSE06 on the channel in our DFT code, 2 runs (3 to 12 atoms): 24 to 45 s each on 16 vCPUs (AMD EPYC, Intel Xeon).", "melt, quench and vibrations of the glass with PET-MAD, 6 runs (143 atoms): 4,485 to 5,767 s each on 4 vCPUs (AMD EPYC).", "r²SCAN relaxation of the glass in our DFT code, 6 runs (143 atoms): 129 to 551 s each on 16 vCPUs (AMD EPYC, Intel Xeon).", "levels of the glass in our DFT code, once with HSE06 and twice with dielectric-dependent PBE0, 6 runs (143 atoms): 207 to 788 s each on 16 vCPUs (AMD EPYC, Intel Xeon).", "melt and quench of the film with PET-MAD, 16 runs (180 atoms): 1,360 to 6,644 s each on 4 vCPUs (AMD EPYC, Intel Xeon).", "relaxation of the sheet on the film with PET-MAD and D3, 16 runs (216 atoms): 603 to 1,295 s each on 4 vCPUs (AMD EPYC).", "r²SCAN+rVV10 relaxation of the stack in our DFT code, 16 runs (216 atoms): 62 to 134 s each on 16 vCPUs (AMD EPYC, Intel Xeon)."]}